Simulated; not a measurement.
{"formula": "ThRuAl", "space_group": "Pnma", "property": "relaxed structure and formation energy", "method": {"name": "r²SCAN", "program": "our DFT code", "known_error": "On alloys and other crystals with few anions or none in our tests, it missed measured formation enthalpies by 0.05 eV per atom and volumes by 1.5% on average. Its competing phases and elements may have used any of our builds. Put on one zero, their energies agreed within 0.13 meV per atom in nine of ten, but about one magnetic run in fifty ended in another state."}, "notes": ["A learned potential took the relaxation's first steps, and DFT finished it. No distortion of lower symmetry was looked for, except any that an order of spins or orbitals brings, so the crystal may be unstable against one.", "The values with spin–orbit coupling rest on a further run, with no atom moved. All the others leave it out. In our tests on ThN and ThTe, the coupling raised the formation energy by 0.01 eV per atom in our DFT code, but by 0.06 and 0.03 in VASP.", "The hull is built from a list of measured and predicted phases of these elements, in the same method. Most of those were relaxed by a learned potential and then loosely by DFT, which in a few left the potential's cell as it was.", "In our tests the cohesive energies of 22 transition metals missed by 0.4 eV per atom on average, and a compound carries its elements' errors in proportion.", "In our tests the cohesive energies of Th to Cm missed by up to 1 eV per atom.", "The states at the Fermi level are averaged over about 0.1 eV.", "The formation energy is relative to fcc Th, hcp Ru and fcc Al.", "Thorium has no stable isotope, so this crystal is radioactive."], "values": {"formation_energy_eV_per_atom": -0.679, "energy_above_hull_meV_per_atom": 0, "cohesive_energy_eV_per_atom": 5.96, "band_gap_eV": 0.0, "states_at_fermi_level_per_eV_per_atom": 0.49, "unenhanced_sommerfeld_coefficient_mJ_per_K2_per_mol_of_atoms": 1.15, "density_g_per_cm3": 9.9, "volume_Å3_per_atom": 20.13, "magnetic_order": "none", "formation_energy_with_spin_orbit_eV_per_atom": -0.694, "band_gap_with_spin_orbit_eV": 0.0, "states_at_fermi_level_with_spin_orbit_per_eV_per_atom": 0.52, "dimensions_of_bonding": 3, "is_polar": false, "nearest_neighbours_Å": {"Ru–Al": 2.64, "Th–Ru": 2.95}, "neighbours": {"Th": "5 Ru (1 at 2.95, 2 at 2.96 and 2 at 3.00 Å), 6 Al at 3.16 to 3.48 Å and 4 Th (2 at 3.65 and 2 at 3.72 Å)", "Ru": "4 Al (1 at 2.64, 2 at 2.71 and 1 at 2.80 Å) and 5 Th (1 at 2.95, 2 at 2.96 and 2 at 3.00 Å)", "Al": "4 Ru (1 at 2.64, 2 at 2.71 and 1 at 2.80 Å), 2 Al at 2.88 Å and 6 Th at 3.16 to 3.48 Å [distorted cuboctahedron]"}, "lowest_mixture_of_other_formulas": [{"formula": "Th2Ru2Al", "space_group": "Cmce", "share_of_atoms": 0.61, "formation_energy_eV_per_atom": -0.607, "structure_is_by_analogy": true}, {"formula": "Th3Ru4Al12", "space_group": "P6_3/mmc", "share_of_atoms": 0.309, "formation_energy_eV_per_atom": -0.694, "structure_is_by_analogy": true}, {"formula": "Th5Ru3Al2", "space_group": "I2_13", "share_of_atoms": 0.081, "formation_energy_eV_per_atom": -0.542, "structure_is_by_analogy": true}], "energy_above_that_mixture_meV_per_atom": -51}, "structure": {"cell": {"a": 6.934, "b": 4.196, "c": 8.305}, "sites": [["Th", "4c", 0.0393, 0.25, 0.1819], ["Ru", "4c", 0.2538, 0.25, 0.8746], ["Al", "4c", 0.1258, 0.25, 0.5553]], "relaxed_in": "r²SCAN", "before_relaxation": {"source": "a calculated one from the Alexandria database", "space_group": "Pnma", "cell": {"a": 6.983, "b": 4.195, "c": 8.329}, "sites": [["Th", "4c", 0.0396, 0.25, 0.1826], ["Ru", "4c", 0.2541, 0.25, 0.8755], ["Al", "4c", 0.1278, 0.25, 0.5566]]}}, "notes_on_the_results": {"notes": ["The relaxed crystal is itself among the listed phases, one from Alexandria.", "No lower state came from starting with parallel or opposed spins."]}, "run_times": {"relaxation_and_ground_state": ["The learned potential PET-MAD, first guess at the structure, which DFT may not use (12 atoms): 9 s on 4 vCPUs (Intel Xeon).", "Our DFT code, r²SCAN single point, 9 runs (12 atoms): from 20 s (192 k-points, light settings) to 59 s (360 k-points) on 4 vCPUs (Intel Xeon), summing to 5.6 min.", "Our DFT code, r²SCAN single point, 3 runs (spin-polarised, light settings): from 10 s (12 atoms, 144 k-points) to 35 s (24 atoms, 96 k-points) on 16 vCPUs, summing to 74 s.", "Our DFT code, r²SCAN relaxation (12 atoms, 168 k-points, 7 steps): 29 s on 16 vCPUs (Intel Xeon).", "Our DFT code, r²SCAN single point with band energies (12 atoms, 200 k-points, bands at 176 k-points): 17 s on 16 vCPUs (Intel Xeon).", "Our DFT code, r²SCAN single point with density of states (12 atoms, 108 k-points, 864-point k-mesh for the density of states): 13 s on 16 vCPUs (Intel Xeon).", "Our DFT code, r²SCAN+SOC single point with density of states (12 atoms, 108 k-points, 864-point k-mesh for the density of states): 52 s on 16 vCPUs (Intel Xeon).", "Together these used 72 vCPU-minutes."]}}